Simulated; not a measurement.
{"formula": "K2Ce2MgSe6", "space_group": "C2/m", "property": "refractive index and optical absorption", "method": {"name": "r²SCAN+rVV10 by independent particles, moved to HSE06's gap, without excitons, local fields, phonons or spin–orbit coupling", "program": "dft", "known_error": "In our tests on 54 crystals with direct gaps over 1.2 eV, it missed the refractive index measured below the gap by 3% on average, while Abbe numbers were about a quarter too high, and absorption near the edge was often only half the measured."}, "notes": ["r²SCAN+rVV10 misplaces the f levels of Ce, so the transitions from or to them are unreliable.", "The onsets share the error of HSE06's gap. In our three tests on gaps that end in an empty f level, HSE06 without spin–orbit coupling lay 0 to 1.1 eV above the measured optical gap.", "The remaining notes are on the crystal's structure and ground state.", "r²SCAN leaves the 4f electron of trivalent Ce at the Fermi level, which can make an insulator a metal. A partly filled 4f shell has several states in r²SCAN, and a calculation can end in one that is up to 0.1 eV per atom above the lowest.", "The gap in r²SCAN+rVV10 is typically 20 to 30% too narrow, by our tests."], "caution": "Some of these results are doubtful; see the notes after them.", "values": {"refractive_index_at_long_wavelengths": 2.42, "electronic_permittivity": 5.87, "refractive_index_at_589_nm": 2.97, "refractive_index_at_589_nm_by_polarisation": {"perpendicular to the ab plane": 2.46, "along b": 3.18, "along a": 3.21}, "birefringence_at_long_wavelengths": 0.318, "birefringence_at_589_nm": 0.756, "abbe_number": null, "onset_of_direct_absorption_at_1_per_μm_eV": 2.18, "onset_above_band_gap_eV": 0.14, "onset_of_direct_absorption_at_10_per_μm_eV": 2.29, "direct_absorption_at_589_nm_per_μm": 0.22, "efficiency_of_an_ideal_solar_cell_0.5_μm_thick_by_direct_absorption_percent": 18.3}, "structure": {"cell": {"a": 7.156, "b": 12.372, "c": 8.01, "beta": 107.19}, "sites": [["K", "4g", 0, 0.1662, 0], ["Ce", "4h", 0, 0.3337, 0.5], ["Mg", "2c", 0, 0, 0.5], ["Se", "4i", 0.2589, 0, 0.3008], ["Se", "8j", 0.2318, 0.1652, 0.7015]], "relaxed_in": "r²SCAN+rVV10", "starting_structure": "a calculated one from the Alexandria database"}, "ground_state": {"method": "r²SCAN+rVV10", "program": "dft", "energy_above_hull_meV_per_atom": 70, "magnetic_order": "none"}, "notes_on_the_results": {"notes": ["Every transition is moved up by 0.81 eV, which makes the least direct gap 2.05 eV, as in HSE06. That is also its band gap, to within 0.02 eV.", "The transition across r²SCAN+rVV10's least direct gap, at Γ, is forbidden or nearly so: its Kane energy 2|p|²/m is under 0.01 eV. The first transition at that point whose mean Kane energy is 1 eV or more lies 2.60 eV higher.", "Some polarisation reaches 1 per μm at 2.16 eV, and at 2.25 eV all of them do, a spread of 0.09 eV. The first polarisation lies along a and the last nearly perpendicular to the ab plane, 85° apart.", "Up to 9 eV, the mean ε₂, smoothed by 0.1 eV, has peaks of 5.7 at 2.8 eV, 5.1 at 4.8 eV and 6.6 at 7.3 eV.", "Light of 589 nm lies above the direct gap, so the index there is the real part of a complex one, which we haven't tested and which can change fast with the wavelength. The mean index rises by 0.2042 from 656 to 486 nm, for an Abbe number of 9.7, which doesn't count, since the crystal absorbs at or near those wavelengths.", "Sunlight (AM1.5G) offers 13.8 mA/cm² above the band gap of 2.04 eV, of which a film 500 nm thick on a mirror, with no reflection at its front, absorbs 11.5. With only the radiative loss of a perfect absorber with that gap, a film's efficiency would be 18.3%.", "Spin–orbit coupling, which is left out, narrows the least direct gap by 0.22 eV, and may move the onsets by as much. The absorption at 589 nm could then be much stronger.", "The remaining notes are on the crystal's structure and ground state.", "Its Ce comes out tetravalent, with no moment, which is doubtful in a compound without N, O, F or Cl: in our tests Ce was trivalent in all 30 such compounds that had a gap and a measured structure, though most of their formulas ask for that. So the real crystal, if it exists, may have moments on Ce, and then a narrower gap or none, whatever the method's usual error."]}, "run_times": {"this_property": ["HSE06 single point with band energies (11 atoms, 48 k-points, bands at 5 k-points): 5.9 min on 16 vCPUs (Intel Xeon).", "r²SCAN+rVV10 single point with independent-particle optics (11 atoms, 48 k-points, 158 bands, k·p interpolation between the k-points): 3.0 min on 4 vCPUs (Intel Xeon).", "r²SCAN+rVV10 single point with independent-particle optics (11 atoms, 48 k-points, 1 k-point for the optics, 42 empty bands): 2.0 min on 4 vCPUs (Intel Xeon).", "Together these used 1.9 vCPU-hours."]}}